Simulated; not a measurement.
{"material": "amorphous SiO₂/largely crystalline HfO₂ with an oxide layer of 50% Pr and 50% W", "family": "dipole layers between amorphous silica and largely crystalline hafnia", "design": {"dopant": "Pr", "codopant": "W", "share": 50}, "added_cations_1e14_per_cm2": {"Pr": 3.63, "W": 3.63}, "method": "Learned potentials made this structure. NEP89 quenched the two films, and PET-MAD relaxed them, and then, with every mass set to 25 u, melted the middle of the stack at 5000 K, held it at 3200 K for 4.5 ps, cooled it to 1400 K in 9 ps and then to 100 K, and relaxed it. r²SCAN in our DFT code at 500 eV (PAW, Γ point, dipole correction) then relaxed it for up to 12 steps, towards 0.12 eV/Å. Atoms tagged 0 stayed where the potentials put them, and those tagged 2 moved as one body. The undoped stacks' and crystalline oxides' values were calculated beforehand in our DFT code, with the same PAW files. A threshold shift is the vacuum step of a blank, which is the same stack with a layer of HfO₂, less this stack's. The learned potential is poor for open 4f shells, so it melted La in place of Pr, and only the DFT relaxation tells the two apart. There Pr is trivalent, with its 4f electrons held in the core, so their levels are left out of the gap.", "check_against_measurements": "This method missed its check: for six elements, differences between mean shifts were 0.32 V off, where 0.25 was allowed and predicting no change gives 0.44. That supports a large change's direction, and not its size. The other quantities are unchecked. No measured shift was compared for Pr. No measured shift was compared for W.", "limits": "There is no silicon channel, gate metal or fixed charge, and the layer was put at the interface by hand. The potentials have no explicit long-range electrostatics. PET-MAD's energies favour large dipoles more than r²SCAN's do, so it probably exaggerates differences between layers. The slab's free faces can set its gap. The melt's height is fixed by an assumed volume for each oxide, which the added thickness mostly repeats.", "note": "This is one small glass. Its step scatters from glass to glass by 0.6 to 1.2 V, depending on the layer, so only the mean of many is a prediction. A state's shares are as our DFT code divides it among the atoms, and another division would give other shares.", "caution": "Some of these results are doubtful; see the notes after them.", "zero_of_the_shifts": "The blank only adds HfO₂ to HfO₂, which should shift nothing, yet its vacuum step lies 0.26 ± 0.05 V from that of the stack with no layer, for an unknown cause. So the zero of these shifts is unsure by about that much, and those from the blank were mostly more negative than the measured ones.", "threshold_shift_of_all_cells_V": {"mean": -0.408, "standard_error": 0.081, "cells": 127, "mean_from_the_stack_with_no_layer": -0.145}, "r2SCAN": {"vacuum_step_hafnia_less_silica_eV": -1.466, "slab_gap_eV": 3.07, "highest_filled_state_shares": {"O": 0.95, "Si": 0.0, "Hf": 0.02, "Pr": 0.01, "W": 0.01}, "lowest_empty_state_shares": {"O": 0.41, "Si": 0.01, "Hf": 0.03, "Pr": 0.01, "W": 0.55}, "threshold_shift_V": -0.105, "largest_force_left_eV_per_angstrom": 1.491, "dopants": {"Pr": {"effective_coordination_number": 6.19, "oxygen_bond_angstrom": 2.454, "share_of_its_oxygens_on_Si": 0.17, "share_of_its_oxygens_on_Hf": 0.54}, "W": {"effective_coordination_number": 4.49, "oxygen_bond_angstrom": 1.837, "share_of_its_oxygens_on_Si": 0.11, "share_of_its_oxygens_on_Hf": 0.47}}, "Si_O_Si_bridges": 46, "oxygens_on_one_Si": 4, "O_O_bonds": 0}, "structure_from_the_learned_potentials": {"cell_angstrom": [10.5, 10.5, 30.0], "elements": "O Si Si O O Si Si O O Si O O O O O O Si Si O O O O O Si O O O O O Si O O Si Si Si O O O O O Si O Si O O Si O Si O O O O O O Si Si Si O Si O Si O O O O O Si Si Si O O O O O O O Hf O O Hf Hf O Hf O Hf O O Hf O O O Hf O O Hf O Hf O O Hf O O O O Hf O O O Hf Hf O O O Hf O Hf O Hf O O O Hf O Hf O Hf O O O Hf O O Hf O O Hf O Hf O O O Hf O O O O Pr O Pr O O Pr O W O O W O O O W W O O O Pr O O O O", "tags": "01110110100100100000110011110000010110001101001101000110001101001101100012212112121121211212222111121122221221122221211121122112121112212211212211111111111111111111111111", "positions_angstrom": [[3.617, 1.126, 7.277], [0.279, 0.776, 11.499], [7.71, 0.796, 11.614], [7.916, 0.964, 10.014], [2.63, 7.328, 5.45], [6.754, 5.894, 11.626], [3.17, 1.637, 11.415], [6.095, 4.151, 5.687], [1.138, 7.23, 12.289], [1.507, 3.139, 6.073], [9.418, 0.23, 5.904], [1.885, 8.19, 9.887], [2.141, 4.634, 5.834], [0.182, 6.115, 5.896], [6.079, 2.965, 10.064], [10.441, 2.784, 5.74], [6.279, 2.517, 5.877], [1.749, 6.162, 6.226], [7.219, 9.412, 6.755], [8.988, 1.961, 7.827], [4.043, 0.398, 12.058], [8.243, 4.989, 15.378], [2.459, 2.173, 5.176], [8.832, 9.543, 6.856], [6.323, 4.462, 12.227], [6.718, 10.008, 11.785], [9.819, 7.893, 10.534], [0.594, 6.717, 16.505], [9.32, 8.074, 6.46], [2.61, 7.685, 8.546], [4.846, 8.746, 6.217], [6.202, 2.205, 7.476], [6.778, 5.261, 6.677], [0.805, 8.271, 11.092], [9.443, 6.507, 6.832], [0.014, 1.175, 9.941], [6.796, 1.964, 12.292], [1.699, 2.822, 7.668], [9.465, 6.393, 8.463], [7.808, 2.2, 5.425], [0.314, 5.812, 12.461], [5.515, 6.405, 10.77], [3.26, 8.761, 5.993], [10.437, 5.396, 10.902], [5.09, 1.649, 5.161], [9.194, 1.832, 6.202], [3.0, 1.61, 9.796], [5.127, 9.62, 12.027], [9.324, 9.931, 8.355], [7.972, 5.932, 10.589], [3.969, 6.852, 8.859], [2.619, 8.9, 7.471], [6.53, 4.688, 8.177], [0.783, 9.757, 11.683], [5.789, 3.06, 11.644], [3.077, 2.262, 8.304], [6.088, 8.315, 7.123], [6.265, 6.781, 6.633], [9.426, 6.381, 10.071], [1.619, 1.626, 11.995], [3.602, 1.123, 5.646], [4.174, 2.867, 11.868], [8.343, 5.433, 6.333], [1.749, 6.509, 7.834], [9.269, 0.85, 12.212], [1.133, 4.768, 13.311], [5.746, 3.326, 8.554], [9.194, 0.902, 9.033], [5.048, 7.588, 9.821], [5.972, 8.356, 8.756], [3.092, 10.142, 5.143], [4.138, 3.494, 8.404], [1.624, 2.651, 21.198], [0.343, 7.934, 22.833], [0.392, 9.685, 24.788], [3.968, 6.807, 17.716], [1.758, 9.684, 23.313], [6.279, 1.055, 15.552], [4.998, 8.983, 13.472], [7.007, 2.677, 23.332], [0.567, 7.733, 20.675], [5.595, 0.932, 22.843], [7.74, 4.522, 17.338], [3.04, 8.16, 15.504], [9.598, 4.428, 24.424], [6.703, 7.867, 19.299], [8.45, 9.681, 24.854], [5.527, 4.656, 20.698], [9.574, 0.849, 16.068], [8.118, 4.427, 23.045], [1.09, 1.226, 18.691], [7.007, 6.178, 23.331], [3.193, 9.682, 24.848], [8.452, 6.181, 24.853], [1.758, 2.683, 23.311], [6.736, 9.665, 21.184], [8.138, 6.349, 19.691], [6.614, 2.789, 20.99], [8.865, 4.343, 19.398], [7.01, 9.679, 23.327], [1.668, 6.018, 21.202], [9.671, 6.198, 20.979], [5.637, 2.677, 24.804], [5.591, 4.427, 22.845], [1.756, 6.184, 23.313], [2.873, 7.934, 23.029], [6.539, 4.974, 18.96], [8.121, 7.929, 23.04], [9.597, 7.93, 24.423], [0.163, 4.388, 20.71], [6.819, 6.246, 21.275], [5.592, 7.923, 22.845], [8.451, 2.677, 24.857], [9.599, 0.93, 24.422], [5.637, 6.176, 24.804], [0.501, 1.064, 20.697], [0.341, 4.432, 22.832], [9.779, 7.981, 17.107], [8.522, 6.365, 17.688], [9.417, 6.137, 13.314], [0.394, 2.683, 24.789], [2.833, 5.563, 19.231], [4.185, 9.484, 20.0], [4.34, 4.431, 24.426], [5.636, 9.68, 24.794], [5.352, 8.057, 20.75], [1.148, 4.599, 19.05], [2.875, 0.931, 23.027], [9.625, 2.624, 21.053], [4.34, 7.93, 24.426], [3.965, 3.812, 19.953], [3.212, 4.321, 17.443], [7.821, 9.592, 19.414], [2.871, 4.436, 23.029], [0.393, 6.181, 24.79], [7.658, 0.815, 16.808], [0.346, 0.937, 22.831], [4.341, 0.93, 24.424], [1.26, 9.677, 21.093], [8.286, 2.606, 17.654], [8.124, 0.93, 23.037], [8.162, 2.383, 19.735], [3.194, 2.682, 24.84], [3.194, 6.184, 24.845], [8.096, 9.462, 17.416], [2.164, 0.442, 16.095], [4.786, 1.178, 20.368], [4.542, 8.765, 10.788], [2.792, 9.124, 17.905], [6.365, 6.881, 15.44], [0.858, 2.809, 16.433], [1.644, 5.013, 15.485], [7.005, 6.84, 12.918], [0.702, 1.102, 16.88], [8.843, 7.928, 15.229], [5.97, 3.805, 16.635], [4.503, 7.244, 16.018], [0.492, 9.521, 17.416], [5.043, 9.025, 16.623], [4.31, 6.346, 20.514], [4.334, 3.075, 16.828], [7.972, 6.558, 14.501], [1.812, 7.453, 19.15], [4.262, 1.632, 17.885], [3.952, 5.725, 15.204], [4.34, 0.052, 14.935], [9.412, 8.171, 19.432], [3.7, 2.626, 15.267], [6.811, 0.858, 18.868], [9.182, 0.54, 19.869]]}, "structure_after_r2SCAN": {"cell_angstrom": [10.5, 10.5, 30.0], "elements": "O Si Si O O Si Si O O Si O O O O O O Si Si O O O O O Si O O O O O Si O O Si Si Si O O O O O Si O Si O O Si O Si O O O O O O Si Si Si O Si O Si O O O O O Si Si Si O O O O O O O Hf O O Hf Hf O Hf O Hf O O Hf O O O Hf O O Hf O Hf O O Hf O O O O Hf O O O Hf Hf O O O Hf O Hf O Hf O O O Hf O Hf O Hf O O O Hf O O Hf O O Hf O Hf O O O Hf O O O O Pr O Pr O O Pr O W O O W O O O W W O O O Pr O O O O", "tags": "01110110100100100000110011110000010110001101001101000110001101001101100012212112121121211212222111121122221221122221211121122112121112212211212211111111111111111111111111", "positions_angstrom": [[3.617, 1.126, 7.277], [0.278, 0.768, 11.503], [7.712, 0.754, 11.615], [7.91, 0.956, 10.021], [2.63, 7.328, 5.45], [6.938, 5.794, 11.544], [3.196, 1.578, 11.406], [6.095, 4.151, 5.687], [1.376, 7.242, 12.216], [1.507, 3.139, 6.073], [9.418, 0.23, 5.904], [1.899, 8.277, 9.848], [2.141, 4.634, 5.834], [0.182, 6.115, 5.896], [6.065, 2.925, 10.063], [10.441, 2.784, 5.74], [6.279, 2.517, 5.877], [1.749, 6.162, 6.226], [7.219, 9.412, 6.755], [8.988, 1.961, 7.827], [4.109, 0.326, 11.981], [8.399, 5.368, 15.24], [2.459, 2.173, 5.176], [8.832, 9.543, 6.856], [6.385, 4.426, 12.21], [6.744, 9.945, 11.803], [9.874, 7.798, 10.578], [1.08, 6.769, 16.136], [9.32, 8.074, 6.46], [2.61, 7.685, 8.546], [4.846, 8.746, 6.217], [6.202, 2.205, 7.476], [6.778, 5.261, 6.677], [0.856, 8.267, 11.085], [9.443, 6.507, 6.832], [0.007, 1.175, 9.949], [6.715, 1.873, 12.321], [1.699, 2.822, 7.668], [9.465, 6.393, 8.463], [7.808, 2.2, 5.425], [0.616, 5.785, 12.36], [5.769, 6.265, 10.563], [3.26, 8.761, 5.993], [10.757, 5.378, 10.78], [5.09, 1.649, 5.161], [9.194, 1.832, 6.202], [3.029, 1.601, 9.792], [5.152, 9.506, 12.085], [9.324, 9.931, 8.355], [8.213, 5.633, 10.6], [3.969, 6.852, 8.859], [2.619, 8.9, 7.471], [6.53, 4.688, 8.177], [0.74, 9.744, 11.686], [5.794, 3.044, 11.638], [3.077, 2.262, 8.304], [6.088, 8.315, 7.123], [6.265, 6.781, 6.633], [9.59, 6.27, 10.065], [1.65, 1.58, 11.986], [3.602, 1.123, 5.646], [4.19, 2.804, 11.936], [8.343, 5.433, 6.333], [1.749, 6.509, 7.834], [9.26, 0.857, 12.212], [1.51, 4.801, 13.197], [5.746, 3.326, 8.554], [9.192, 0.901, 9.035], [5.12, 7.492, 9.808], [5.972, 8.356, 8.756], [3.092, 10.142, 5.143], [4.138, 3.494, 8.404], [2.576, 3.033, 20.909], [1.232, 8.366, 22.554], [1.281, 10.117, 24.508], [4.92, 7.326, 17.448], [2.647, 10.116, 23.034], [7.308, 1.403, 15.163], [5.082, 9.093, 13.622], [7.896, 3.109, 23.052], [1.406, 8.205, 20.398], [6.484, 1.364, 22.564], [8.533, 4.927, 17.198], [3.253, 8.244, 15.627], [10.487, 4.86, 24.144], [7.535, 8.318, 19.037], [9.339, 10.113, 24.574], [6.39, 5.028, 20.397], [10.405, 1.27, 15.651], [9.007, 4.859, 22.765], [1.882, 1.442, 18.318], [7.896, 6.61, 23.052], [4.082, 10.114, 24.568], [9.341, 6.613, 24.574], [2.646, 3.115, 23.031], [7.54, 10.098, 20.899], [9.003, 6.836, 19.458], [7.577, 3.224, 20.786], [9.721, 4.796, 19.159], [7.899, 10.111, 23.048], [2.555, 6.517, 20.918], [10.55, 6.644, 20.735], [6.526, 3.109, 24.524], [6.48, 4.858, 22.566], [2.645, 6.616, 23.034], [3.762, 8.366, 22.75], [7.424, 5.515, 18.762], [9.01, 8.361, 22.76], [10.486, 8.362, 24.144], [1.01, 4.846, 20.442], [7.672, 6.658, 21.013], [6.481, 8.354, 22.565], [9.34, 3.109, 24.577], [10.488, 1.362, 24.143], [6.526, 6.607, 24.524], [1.42, 1.487, 20.385], [1.23, 4.864, 22.552], [10.528, 8.292, 16.546], [9.284, 6.841, 17.443], [9.688, 6.131, 13.093], [1.283, 3.115, 24.509], [3.606, 6.229, 18.905], [4.99, 9.824, 19.758], [5.229, 4.863, 24.146], [6.525, 10.111, 24.515], [6.194, 8.449, 20.472], [2.04, 5.018, 18.851], [3.764, 1.363, 22.748], [10.569, 3.046, 20.759], [5.229, 8.362, 24.146], [5.161, 3.917, 19.303], [3.921, 4.992, 17.224], [8.682, 10.023, 19.121], [3.76, 4.868, 22.75], [1.282, 6.613, 24.51], [8.569, 1.27, 16.512], [1.235, 1.369, 22.552], [5.23, 1.362, 24.144], [2.152, 10.106, 20.826], [9.252, 3.046, 17.406], [9.012, 1.361, 22.757], [9.075, 2.79, 19.479], [4.083, 3.114, 24.56], [4.083, 6.616, 24.565], [8.911, 9.908, 17.131], [2.995, 0.808, 15.675], [5.774, 1.526, 20.138], [4.617, 8.517, 10.942], [3.591, 9.807, 17.666], [6.956, 7.643, 15.139], [1.777, 3.163, 16.185], [2.533, 5.342, 15.184], [7.244, 6.874, 12.711], [1.523, 1.429, 16.48], [9.502, 8.213, 14.777], [6.708, 3.794, 17.041], [4.986, 7.795, 15.694], [1.24, 9.859, 16.929], [5.4, 9.689, 16.15], [5.146, 6.65, 20.25], [4.962, 3.436, 17.184], [8.357, 6.895, 14.263], [2.59, 7.92, 18.782], [4.734, 1.741, 17.894], [4.773, 6.25, 14.826], [5.226, 0.855, 14.552], [10.223, 8.656, 19.305], [4.617, 3.146, 15.48], [7.686, 1.33, 18.616], [10.048, 0.951, 19.657]]}, "notes_on_the_results": {"known_limit": "Where our DFT code holds a lanthanide's 4f shell in the core, it uses pslibrary's PAW files with an added f projector. That projector was set by agreement with VASP, so a repeat in VASP isn't wholly independent. "}, "run_times": ["melt and quench of 2 cells with the learned potential PET-MAD, 64 runs (170 atoms): 2,576 to 5,684 s each on 4 vCPUs (AMD EPYC, Intel Xeon).", "r²SCAN relaxation in our DFT code, 128 runs (170 atoms): 158 to 1,750 s each on 16 vCPUs (AMD EPYC, Intel Xeon).", "HSE06 single point in our DFT code, 4 runs (170 atoms): 580 to 999 s each on 16 vCPUs (AMD EPYC, Intel Xeon)."]}